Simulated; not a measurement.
{"formula": "InAs", "space_group": "P6_3mc", "property": "a calculation that gave no result", "of": {"calculation": "band gap's change with temperature"}, "method": {"name": "the non-adiabatic theory of Allen, Heine and Cardona, with r²SCAN's electrons and harmonic phonons from displaced atoms in a supercell", "program": "dft"}, "caution": "The crystal's structure or ground state is in some doubt; see the notes after the results.", "structure": {"cell": {"a": 4.291, "c": 7.054}, "sites": [["In", "2b", "1/3", "2/3", 0], ["As", "2b", "1/3", "2/3", 0.3743]], "relaxed_in": "r²SCAN+rVV10", "starting_structure": "a calculated one from the Open Quantum Materials Database"}, "ground_state": {"method": "r²SCAN+rVV10", "program": "dft", "energy_above_hull_meV_per_atom": 7, "magnetic_order": "none"}, "notes_on_the_results": {"notes": ["The long polar waves need the crystal's Born charges, which couldn't be had. In r²SCAN the least direct gap is under our limit of 0.3 eV, below which the response to a field may not be converged.", "The remaining notes are on the crystal's structure and ground state.", "The crystal lies 7 meV per atom above another structure of this formula, a measured one (COD 1537448) in space group F-43m.", "In r²SCAN+rVV10, a gap as narrow as this crystal's is often half the real one, or less."]}, "run_times": {"this_calculation": ["r²SCAN single point (4 atoms, 486 k-points): 11 s on 4 vCPUs (AMD EPYC).", "r²SCAN DFPT permittivity and Born charges with their ground state (4 atoms, 486 k-points, 1,568-point k-mesh for the density and further k-points of its own for the field's response): 95 s on 4 vCPUs (AMD EPYC).", "The learned potential PET-OMAD, relaxation, and quasi-harmonic phonons in supercells (4-atom unit cell): 66 s on 4 vCPUs (Intel Xeon).", "r²SCAN+rVV10 single point, 7 runs (4 atoms, 486 k-points): 8 to 10 s each on 4 vCPUs (AMD EPYC), summing to 60 s.", "r²SCAN+rVV10 single point with band energies, 7 runs (4 atoms, 245 k-points, bands at 112 k-points): 11 to 12 s each on 4 vCPUs (AMD EPYC), summing to 82 s.", "The learned potential PET-MAD, relaxation, and quasi-harmonic phonons in supercells (4-atom unit cell): 1.7 min on 4 vCPUs (Intel Xeon).", "Together these used 28 vCPU-minutes."]}}